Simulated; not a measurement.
{"formula": "Be2SiO4", "space_group": "R-3", "property": "the electronic and static permittivities, Born charges and optical vibrations at Γ", "method": {"name": "the dielectric response, starting from the crystal as relaxed in PBE0", "program": "our DFT code", "run_in": "PBE0", "as_run": ["Our DFT code calculated the response to a field and the vibrations at Γ by perturbation theory in PBE0, for the relaxed crystal."], "by_quantity": ["birefringence: PBE0, of the electrons alone, at long wavelengths; in size", "refractive index: PBE0, of the electrons alone, at long wavelengths"], "in_general": "Perturbation theory gives the electronic permittivity and, except in most magnets, the Born charges. Where it can't take the ground state's functional, another stands in. Harmonic vibrations give the ions' part. Against measurements, r²SCAN's electronic permittivity was typically 5% off (HSE06's 2%), at worst 31% high or 66% low, and the top frequency 3%. Across 120 crystals, r²SCAN's static permittivity was typically 4% off below 20, and 21% above. Our DFT code gives the electrons' response and force constants. A repeat uses VASP. Our own scripts take slopes where runs give only forces or Berry phases, impose symmetry and sum rules, find the modes, and apply Gonze and Lee's formulas."}, "notes": ["Our DFT code calculated the response to a field and the vibrations at Γ by perturbation theory in PBE0, for the relaxed crystal."], "values": {"electronic_permittivity": 2.7, "static_permittivity": 5.9, "refractive_index": 1.644, "birefringence": 0.016, "lowest_optical_vibration_at_Γ_in_cm⁻¹": 161, "highest_vibration_at_Γ_without_the_longitudinal_shift_in_cm⁻¹": 1037, "highest_vibration_at_Γ_with_the_longitudinal_shift_in_cm⁻¹": 1129}, "structure": {"cell": {"a": 12.456, "c": 8.234}, "sites": [["Be", "18f", 0.0155, 0.2099, 0.4156], ["Be", "18f", 0.0172, 0.2116, 0.0844], ["Si", "18f", 0.0158, 0.2115, 0.75], ["O", "18f", 0, 0.6671, 0.5834], ["O", "18f", 0.0865, 0.2087, 0.5847], ["O", "18f", 0.0878, 0.2092, 0.2497], ["O", "18f", 0.0875, 0.2098, 0.9152]], "relaxed_in": "PBE0", "starting_structure": "a measured one from the Crystallography Open Database"}, "notes_on_the_results": {"notes": ["Electronic permittivity ε∞, with the ions held: 2.69 in the plane of a and b and 2.74 along c, with a mean of 2.70. Well below the gap and above the vibrations, the mean gives a refractive index of 1.644, and the birefringence is 0.016, with the higher index for a field along c.", "Born charges in e, as means over directions, with their range over an element's sites: Be +1.93, Si +3.22, O −1.77 to −1.76.", "Static permittivity, with the ions free and the cell held: 5.86 in the plane of a and b and 5.99 along c, with a mean of 5.90. Of the 3.20 that the ions add to the mean, 0.75 comes from the vibration at 693 cm⁻¹ (kinetic energy 51% Be and 47% O), 0.33 from that at 727 cm⁻¹ (63% Be and 36% O) and 0.31 from that at 422 cm⁻¹ (79% O and 11% Si). The lowest vibration that adds 0.1 or more is at 350 cm⁻¹ (94% O), and adds 0.15. The polar vibrations' mean frequency, weighted by what each adds and taken over inverse squares, is 620 cm⁻¹.", "Optical vibrations at Γ, without the longitudinal shift, run from 161 to 1037 cm⁻¹, and number 123. The lowest one's kinetic energy is 72% O and 19% Si, and the highest one's 59% O, 30% Si and 12% Be. With the field that a long polar wave brings, the highest frequency in any direction is 1129 cm⁻¹, and that vibration's kinetic energy is 51% O, 25% Si and 24% Be."]}, "run_times": {"this_calculation": ["Our DFT code, PBE0 DFPT Γ-point phonons with their ground state (42 atoms, 3×3×3 k-mesh): 43 min on 32 vCPUs (AMD EPYC).", "Our DFT code, PBE0 single point (42 atoms, 2×2×2 k-mesh): 14 s on 16 vCPUs (AMD EPYC).", "Our DFT code, PBE0 DFPT permittivity and Born charges with their ground state (42 atoms, 2×2×2 k-mesh): 3.5 min on 16 vCPUs (AMD EPYC).", "Together these used 24 vCPU-hours."]}}